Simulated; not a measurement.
{"formula": "AlO(OH)", "space_group": "Pnma", "property": "the elastic constants, and the bulk, shear and Young's moduli", "method": {"name": "small strains, starting from the crystal as relaxed in RPBE", "program": "our DFT code", "run_in": "RPBE", "as_run": ["Our DFT code strained the relaxed crystal, in RPBE."], "by_quantity": ["bulk modulus: RPBE, Hill's mean"], "in_general": "The cell is strained slightly along each independent direction, its atoms are relaxed, and the elastic constants are read from the stresses, in the ground state's own method and magnetic order. The moduli are Hill's means for a dense polycrystal at 0 K. They say how a perfect crystal gives at first, and nothing of when it yields or breaks. Our DFT code, VASP or ABINIT gives the forces and stresses, and our own scripts fit the constants to them. Outside our DFT code they also relax the atoms, and they correct VASP's stress for its cutoff."}, "notes": ["Our DFT code strained the relaxed crystal, in RPBE."], "structure": {"cell": {"a": 9.613, "b": 2.896, "c": 4.508}, "sites": [["Al", "4c", 0.1457, 0.25, 0.0484], ["O", "4c", 0.3017, 0.25, 0.7907], ["O", "4c", 0.445, 0.25, 0.3083], ["H", "4c", 0.4116, 0.25, 0.0988]], "relaxed_in": "RPBE", "starting_structure": "a measured one from the Crystallography Open Database"}, "values": {"bulk_modulus_in_GPa": 123, "shear_modulus_in_GPa": 100, "Young's_modulus_in_GPa": 237}, "notes_on_the_results": {"notes": ["Elastic constants in GPa (atoms relaxed under strains of about 1%, x along a and y in the plane of a and b): C₁₁ = 263, C₁₂ = 84.4, C₁₃ = 47.1, C₂₂ = 342, C₂₃ = 33.8, C₃₃ = 206, C₄₄ = 86.1, C₅₅ = 97.4, C₆₆ = 110.", "A polycrystal, by Hill's mean: bulk modulus 123 GPa, shear modulus 100 GPa, Young's modulus 237 GPa, Poisson's ratio 0.18."]}, "run_times": {"this_calculation": ["Our DFT code, RPBE relaxation in a fixed cell for the elastic constants, 6 runs (16 atoms, 160 k-points): from 5 s (5 steps) to 18 s (6 steps) on 16 vCPUs, summing to 50 s.", "Our DFT code, RPBE relaxation in a fixed cell for the elastic constants (16 atoms, 160 k-points, 3 steps): 8 s on 4 vCPUs (AMD EPYC).", "Together these used 14 vCPU-minutes."]}}